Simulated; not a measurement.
{"formula": "C6H8Na2O11S2", "space_group": "P-1", "property": "Bader charges", "method": {"name": "r²SCAN+rVV10, with Bader's analysis of the density", "program": "our DFT code", "known_error": "In our tests on over 100 crystals, our DFT code's and VASP's mean charges of an element differed by 0.01 e in the median, and by about 0.3 e at most, in perchlorates, where our DFT code's match a calculation with all the electrons."}, "notes": ["Sites are numbered by element in the order of the structure's list, and are given only where an element's atoms differ by 0.05 e or more.", "A Bader charge is not an oxidation state: in a salt it's usually smaller, and in an alloy it also counts how the atoms share the space.", "Our own script averages the atoms' charges, and gives any maximum of the density on a bond between two like atoms of a non-metal or metalloid to those atoms.", "The remaining notes are on the crystal's structure and ground state.", "The gap in r²SCAN+rVV10 is typically 20 to 30% too narrow, by our tests."], "values": {"mean_charges_e": {"Na": 0.9, "H": 0.57, "C": 0.26, "O": -1.34, "S": 3.41}, "charges_of_unlike_sites_e": {"H1": 0.63, "H2": 0.63, "H3": 0.66, "H4": 0.62, "H5": 0.65, "H6": 0.64, "H7": 0.62, "H8": 0.08, "C1": 0.63, "C2": 0.6, "C3": 0.61, "C4": -0.18, "C5": 0.03, "C6": -0.16, "O1": -1.43, "O2": -1.24, "O3": -1.23, "O4": -1.25, "O5": -1.21, "O6": -1.41, "O7": -1.42, "O8": -1.22, "O9": -1.43, "O10": -1.43, "O11": -1.42}, "mean_basin_volumes_Å3": {"Na": 8.3, "H": 2.3, "C": 8.7, "O": 16.6, "S": 4.9}}, "structure": {"cell": {"a": 6.86, "b": 9.11, "c": 10.368, "alpha": 68.68, "beta": 78.43, "gamma": 68.11}, "sites": [["Na", "2i", 0.0826, 0.2823, 0.2283], ["Na", "2i", 0.2682, 0.5496, 0.328], ["H", "2i", 0.0833, 0.8047, 0.4655], ["H", "2i", 0.2221, 0.0187, 0.5242], ["H", "2i", 0.2025, 0.92, 0.2482], ["H", "2i", 0.2337, 0.1985, 0.4831], ["H", "2i", 0.2438, 0.676, 0.0518], ["H", "2i", 0.2604, 0.3967, 0.9246], ["H", "2i", 0.3279, 0.7421, 0.4644], ["H", "2i", 0.3786, 0.0555, 0.6589], ["C", "2i", 0.231, 0.0301, 0.0441], ["C", "2i", 0.2443, 0.1795, 0.9441], ["C", "2i", 0.2634, 0.8913, 0.0033], ["C", "2i", 0.2874, 0.1894, 0.804], ["C", "2i", 0.3325, 0.0493, 0.7659], ["C", "2i", 0.3202, 0.9014, 0.8634], ["O", "2i", 0.0395, 0.4849, 0.6852], ["O", "2i", 0.1735, 0.1313, 0.459], ["O", "2i", 0.179, 0.0311, 0.1766], ["O", "2i", 0.214, 0.7703, 0.4082], ["O", "2i", 0.2083, 0.3087, 0.9906], ["O", "2i", 0.2502, 0.6294, 0.9045], ["O", "2i", 0.2693, 0.8123, 0.6661], ["O", "2i", 0.2396, 0.752, 0.1014], ["O", "2i", 0.3216, 0.343, 0.5424], ["O", "2i", 0.399, 0.4527, 0.702], ["O", "2i", 0.409, 0.3488, 0.2126], ["S", "2i", 0.2614, 0.3815, 0.6735], ["S", "2i", 0.3637, 0.7359, 0.7997]], "relaxed_in": "r²SCAN+rVV10", "starting_structure": "a measured one from the Crystallography Open Database"}, "ground_state": {"method": "r²SCAN+rVV10", "program": "our DFT code", "energy_above_hull_meV_per_atom": 132, "magnetic_order": "none"}, "run_times": {"this_property": ["Our DFT code, r²SCAN+rVV10 single point with Bader charges (58 atoms, 80 k-points): 40 s on 16 vCPUs (AMD EPYC)."]}}